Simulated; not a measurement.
{"formula": "Ce2Ac2O7", "space_group": "Fd-3m", "property": "relaxed structure and formation energy", "method": {"name": "r²SCAN", "program": "dft", "known_error": "On oxides and halides in our tests, it missed measured formation enthalpies by 0.07 eV per atom and volumes by 1% on average."}, "notes": ["A learned potential took the relaxation's first steps, and DFT finished it. No distortion of lower symmetry was looked for, except any that an order of spins or orbitals brings, so the crystal may be unstable against one.", "The values with spin–orbit coupling rest on a further run, with no atom moved. All the others leave it out.", "The hull is built from a list of measured and predicted phases of these elements, in the same method. Most of those were relaxed by a learned potential and then loosely by DFT, which in a few left the potential's cell as it was.", "A label such as O1 counts that element's sites, in the structure's order.", "The formation energy is relative to fcc Ce, fcc Ac and O₂ molecules.", "Our list of phases has no other structure of this formula, so none was compared.", "Actinium has no stable isotope, so this crystal is radioactive.", "The gap in r²SCAN is typically 20 to 30% too narrow, by our tests.", "With spin–orbit coupling a gap in r²SCAN is usually too narrow, so it needn't be nearer the real one than the gap without."], "structure": {"origin_choice": 2, "cell": {"a": 11.395}, "sites": [["Ce", "16c", 0, 0, 0], ["Ac", "16d", 0.5, 0.5, 0.5], ["O", "8b", 0.375, 0.375, 0.375], ["O", "48f", 0.3393, 0.125, 0.125]], "relaxed_in": "r²SCAN", "before_relaxation": {"source": "a calculated one from the Alexandria database", "space_group": "Fd-3m", "origin_choice": 2, "cell": {"a": 11.434}, "sites": [["Ce", "16c", 0, 0, 0], ["Ac", "16d", 0.5, 0.5, 0.5], ["O", "8b", 0.375, 0.375, 0.375], ["O", "48f", 0.3396, 0.125, 0.125]]}}, "values": {"formation_energy_eV_per_atom": -3.692, "energy_above_hull_meV_per_atom": 0, "cohesive_energy_eV_per_atom": 6.86, "band_gap_eV": 2.55, "gap_is_direct": false, "least_direct_gap_eV": 2.56, "density_g_per_cm3": 7.6, "volume_Å3_per_atom": 16.81, "magnetic_order": "none", "formation_energy_with_spin_orbit_eV_per_atom": -3.693, "band_gap_with_spin_orbit_eV": 2.4, "least_direct_gap_with_spin_orbit_eV": 2.41, "dimensions_of_bonding": 3, "is_polar": false, "nearest_neighbours_Å": {"Ce–O": 2.26, "Ac–O": 2.47}, "neighbours": {"Ce": "6 O at 2.26 Å [CeO₆ octahedron, angles 80 to 100°]", "Ac": "8 O (2 at 2.47 and 6 at 2.72 Å) [distorted AcO₈ cube]", "O1": "4 Ac at 2.47 Å", "O2": "2 Ce at 2.26 Å (126° apart) and 2 Ac at 2.72 Å"}, "lowest_mixture_of_other_formulas": [{"formula": "CeO2", "space_group": "Fm-3m", "share_of_atoms": 0.545, "formation_energy_eV_per_atom": -3.718, "structure_is_from": "the Materials Project"}, {"formula": "Ac2O3", "space_group": "P-3m1", "share_of_atoms": 0.455, "formation_energy_eV_per_atom": -3.6, "structure_is_from": "the Materials Project"}], "energy_above_that_mixture_meV_per_atom": -28}, "notes_on_the_results": {"notes": ["Through its 6 O, Ce shares edges with 6 Ac, and corners with 6 Ce (Ce–O–Ce 126°). Through its 8 O, Ac shares edges with 6 Ce and 6 Ac.", "The relaxed crystal is itself among the listed phases, one built by analogy.", "No moments survive from a start with parallel spins.", "The band gap is indirect, from X to L. The least direct gap lies at a point near k = (0.87, 0, 0). Here k is in the reciprocal axes of the conventional cell."]}, "run_times": {"relaxation_and_ground_state": ["The learned potential PET-MAD, first guess at the structure, which DFT may not use (22 atoms): 11 s on 4 vCPUs (AMD EPYC).", "r²SCAN single point, 3 runs (22 atoms): from 32 s (16 k-points) to 75 s (5×5×5 k-mesh) on 4 vCPUs (Intel Xeon), summing to 2.9 min.", "r²SCAN relaxation (22 atoms, 3×3×3 k-mesh, 5 steps): 2.1 min on 4 vCPUs (Intel Xeon).", "r²SCAN single point with band energies, 3 runs (22 atoms, 3×3×3 k-mesh): from 26 s (bands at 6 k-points) to 76 s (bands at 22 k-points) on 4 vCPUs (Intel Xeon), summing to 2.4 min.", "r²SCAN+SOC single point with band energies, 2 runs (22 atoms, 16 k-points): 75 s (bands at 8 k-points) and 2.7 min (with a search for the band edges over many further k-points) on 16 vCPUs.", "Together these used 94 vCPU-minutes."]}}